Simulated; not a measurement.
{"formula": "MnP2O7", "space_group": "P2_1/c", "property": "orbital make-up of the electronic states", "method": {"name": "r²SCAN+U (U = 1.7 eV on Mn), with Löwdin's projections of the states", "program": "our DFT code", "known_error": "In our tests on eleven compounds of Cr to Ni, VASP's U, which acts on other orbitals than our DFT code's, gave the d states 1 to 9 points more of the valence edge, in one made the lowest empty state another band's, and moved the d states' centre up by up to 0.4 eV and the anion's p down by up to 0.6 in the five where those were compared, while another choice of orbitals often changes a share by 10 to 60% of itself."}, "notes": ["Our DFT code projects the states on free atoms' orbitals, made orthogonal by Löwdin's method, and our own script averages over energy, so counts and shares are approximate.", "A shell's centre is the mean energy of the middle 80% of its filled states, over all its element's atoms, and its marks are the means around their 10% and 90% points. Its count includes its share of the bonds, so a formally empty shell has one too.", "What a shell has below the lowest energy that is counted, as in the 2s bands of N, O and F, is left out, so its count can be short.", "Energies are from the valence-band top, and states are counted down to −12 eV. A shell may have gaps between its marks, so its centre is a mean and needn't be a level. Weight in a distant band can pull a mark far out, and the centre too.", "The U lowers the filled states of the shell that it acts on and raises the empty ones, so these figures depend on its size.", "The shares of the highest filled and the lowest empty state are means over any states that are degenerate with them. Those within 0.3 eV can differ, since a flatter band nearby can outweigh that state.", "The rest of the states lies in shells that aren't named, such as most elements' outer s, or in no orbital, as between the atoms. Most metals' empty p shells aren't projected on, so their neighbours' counts and shares take in part of that weight.", "The remaining notes are on the crystal's structure and ground state.", "In our tests on oxides, the gap in r²SCAN with a U missed measured ones by 0.5 eV on average, and was about as often too wide as too narrow.", "r²SCAN+U can choose the wrong magnetic order, or give one to a crystal that really has none."], "caution": "The crystal's structure or ground state is in some doubt; see the notes after the results.", "values": {"filled_shells": {"Mn 3d": {"electrons_per_atom": 4.7, "centre_eV": -4.24, "lower_mark_eV": -6.6, "upper_mark_eV": -1.3}, "P 3p": {"electrons_per_atom": 1.1, "centre_eV": -5.39, "lower_mark_eV": -8.7, "upper_mark_eV": -2.1}, "O 2p": {"electrons_per_atom": 5.0, "centre_eV": -3.02, "lower_mark_eV": -7.0, "upper_mark_eV": -0.5}}, "shares_within_0.3_eV_of_the_valence_band_top_percent": {"O 2p": 96, "Mn 3d": 3, "the rest": 1}, "shares_within_0.3_eV_of_the_conduction_band_bottom_percent": {"Mn 3d": 56, "O 2p": 31, "P 3p": 2, "the rest": 11}, "shares_of_the_highest_filled_state_percent": {"O 2p": 98, "Mn 3d": 1, "the rest": 1}, "shares_of_the_lowest_empty_state_percent": {"Mn 3d": 58, "O 2p": 26, "P 3p": 4, "the rest": 13}}, "structure": {"cell": {"a": 7.067, "b": 7.854, "c": 9.103, "beta": 110.17}, "sites": [["Mn", "4e", 0.231, 0.0044, 0.2534], ["P", "4e", 0.1743, 0.6983, 0.4459], ["P", "4e", 0.4222, 0.2395, 0.5552], ["O", "4e", 0.0378, 0.5772, 0.3274], ["O", "4e", 0.1488, 0.6139, 0.9006], ["O", "4e", 0.1692, 0.682, 0.6113], ["O", "4e", 0.2892, 0.1414, 0.1062], ["O", "4e", 0.3041, 0.1918, 0.3871], ["O", "4e", 0.3922, 0.646, 0.4456], ["O", "4e", 0.4962, 0.5862, 0.8384]], "relaxed_in": "r²SCAN+U (U = 1.7 eV on Mn)", "starting_structure": "a calculated one from the Materials Project"}, "ground_state": {"method": "r²SCAN+U", "program": "our DFT code", "energy_above_hull_meV_per_atom": 14, "magnetic_order": "antiferromagnetic"}, "notes_on_the_results": {"notes": ["The remaining notes are on the crystal's structure and ground state.", "The crystal lies 14 meV per atom above another structure of this formula, one from the Materials Project in space group P-1.", "In rougher runs, whose k-points may differ, another magnetic order lies only 0.3 meV per Mn below the one that is given, and has a gap in r²SCAN+U that is about 0.5 eV narrower."]}, "run_times": {"this_property": ["Our DFT code, r²SCAN+U single point with density of states (40 atoms, 48 k-points, 441-point k-mesh for the density of states, spin-polarised): 18 min on 16 vCPUs (Intel Xeon)."]}}